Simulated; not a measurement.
{"formula": "MoS2", "space_group": "P6_3/mmc", "property": "point defect", "of": {"defect": "interstitial W"}, "method": {"name": "r²SCAN+rVV10 supercell at one k-point, searched from several starting structures in PBEsol, corrected for its size, and set against HSE06's band edges, with the energies of the states that are stable or nearly so from a larger supercell of 114 atoms", "program": "VASP 6.6.1, with our DFT code for the band edges and the permittivity, and pydefect 0.10.1 for the correction", "known_error": "Twenty-nine levels of Ti to Cu, nearly all in tetrahedral semiconductors, were 0.2 eV from measured ones on average, but both in gaps of over 3.5 eV were 0.8 too high; formation energies were 0.5 eV off for Schottky and Frenkel pairs, nearly all in halides, and a like calculation of neutral oxygen vacancies was 0.8 eV off; those tests had no larger supercell and no 4d or 5d guest."}, "notes": ["Charges from +6 to −4 were calculated, in a supercell of 54 atoms whose images lie 9.5 Å apart. There, at one mean-value k-point, away from Γ, VASP relaxed 44 defect structures with PBEsol, and then, with r²SCAN+rVV10, the best at each charge that the defect held. A relaxation stops, often at its first step in the second functional, once it is predicted to gain under 4 meV more in the first or 8 meV in the second, and that gain is counted. One that runs out of steps may have up to 50 meV left. The size correction (after Kumagai and Oba) uses a static permittivity of 5.8 to 14.8 by axis.", "Spin–orbit coupling is left out, though it is strong in the 5d shell of W, so any level or spin that involves that shell is less sure."], "caution": "Some of these results are doubtful; see the notes after them.", "values": {"host_band_gap_eV": 1.47, "stable_charges": [3, 2, 1, -1, -2], "further_charges_may_be_stable": true, "transition_levels": [{"charges": "+3/+2", "above_valence_band_eV": 0.34, "below_conduction_band_eV": 1.14}, {"charges": "+2/+1", "above_valence_band_eV": 0.67, "below_conduction_band_eV": 0.81}, {"charges": "+1/-1", "above_valence_band_eV": 1.05, "below_conduction_band_eV": 0.43}, {"charges": "-1/-2", "above_valence_band_eV": 1.36, "below_conduction_band_eV": 0.11}], "formation_energy_with_fermi_level_at_valence_band_top_eV": {"+5": 4.28, "+4": 3.97, "+3": 3.32, "+2": 3.66, "+1": 4.33, "0": 5.4, "-1": 6.42, "-2": 7.78, "-3": 9.38, "-4": 11.22}, "formation_energy_with_fermi_level_in_mid_gap_eV": 5.06, "growth_for_these_energies": {"favours_the_defect": "most", "chemical_potentials_from_elements_at_0_K_eV": {"W": 0.0}, "in_equilibrium_with": ["elemental W"]}, "unpaired_electrons": {"+3": 3, "+2": null, "+1": null, "-1": null, "-2": 0}, "capture_of_a_carrier": {"charge_before": 2, "captures": "electron", "zero_phonon_line_eV": 0.81, "relaxation_energy_eV": 0.04, "mean_phonon_energy_meV": null, "huang_rhys_factor": null, "classical_barrier_to_nonradiative_capture_eV": null, "emission_peak_if_radiative_eV": 0.77, "emission_width_at_300_K_eV": 0.11}}, "structure": {"cell": {"a": 3.173, "c": 12.435}, "sites": [["Mo", "2c", "1/3", "2/3", 0.25], ["S", "4f", "1/3", "2/3", 0.6249]], "relaxed_in": "r²SCAN+rVV10", "starting_structure": "a measured one from the Crystallography Open Database"}, "ground_state": {"method": "r²SCAN+rVV10", "program": "our DFT code", "energy_above_hull_meV_per_atom": 0, "magnetic_order": "none"}, "notes_on_the_results": {"notes": ["Aligned by the mean electrostatic potential, HSE06's valence-band top lies 0.28 eV below r²SCAN+rVV10's, and its conduction-band bottom 0.18 eV above r²SCAN+rVV10's, whose gap is 1.02 eV with the supercell's settings. Unless it is said below, a deep level stays put while those edges move, so its depth changes by that edge's shift.", "With r²SCAN+rVV10, VASP also relaxed the states that are stable or nearly so in a larger supercell, of 114 atoms whose images lie 13.8 Å apart, and corrected them likewise. That changed their energies by +0.47 eV at +3, +0.14 eV at +2, −0.10 eV at +1, 0.00 eV at 0, +0.05 eV at −1, +0.15 eV at −2, +0.38 eV at −3 and +0.73 eV at −4. The results include those changes, while the structures, the relaxation that follows a capture and any other state's energy are the first cell's. Counting from the valence-band top, the first cell alone gave (+3/+2) at 0.66 eV; (+2/+1) at 0.91 eV; (+1/−1) at 0.97 eV; (−1/−2) at 1.26 eV; (−2/−3) at 1.37 eV. A still larger cell might move (+3/+2) and (+2/+1) by up to as much again, either way.", "The level (+1/−1) takes more than one electron at once, but there the charge 0 lies 0.03 eV higher, so near that a negative U isn't shown.", "At a charge of +3, with three unpaired electrons and 77% of the atoms' spin on one W, it has 6 S at 2.44 Å. At a charge of +2, with two unpaired electrons and 73% of the atoms' spin on one W, it has 6 S at 2.43 Å. At a charge of +1, with one unpaired electron and 68% of the atoms' spin on one W, it has 6 S at 2.42 Å. At a charge of −1, with one unpaired electron and 41% of the atoms' spin on one W, it has 4 S at 2.22 Å. At a charge of −2, it has 4 S at 2.21 Å.", "At a charge of +2 the defect can capture an electron from the conduction-band bottom, which frees 0.81 eV. The atoms then move, by 1.2 amu^½ Å in mass-weighted distance, and give 0.04 eV to phonons, so the emission peaks at 0.77 eV. They relax too little within the cell for the phonons' energy to be told from noise, but by a classical estimate the band is 0.11 eV wide at half its height at 300 K. As it came, that energy is 36 meV, for a Huang–Rhys factor of 1.1, which is only for information. The two states' parabolas cross 3.7 eV up, which is the classical barrier to capture without light. Any error in HSE06's gap passes into these energies. This isn't the light of a transition within W's own d or f shells, which wasn't calculated. With so little relaxation the barrier can't be told from noise either. In our tests in GaN, this method's emission peaks were 0.15 to 0.9 eV too low.", "Where W has a partly filled d or f shell, its levels are less sure, since r²SCAN misplaces such a shell. The spin isn't settled, since in the first supercell, with four unpaired electrons the charge of +2 lies only about 0.05 eV higher than with two; and with three unpaired electrons the charge of +1 lies only about 0.08 eV higher than with one; and with three unpaired electrons the charge of −1 lies only about 0.02 eV higher than with one. At a charge of +4 a state with four unpaired electrons lay lowest in PBEsol, but had some of its charge in a band. So the one that was kept, with no unpaired electrons, may be an excited state, and that charge more stable than it seems. At a charge of +5 a state with three unpaired electrons lay lowest in PBEsol, but had some of its charge in a band. So the one that was kept, with one unpaired electron, may be an excited state, and that charge more stable than it seems. That near the conduction-band bottom, and at so high a charge, (−1/−2) may not lie in the gap at all, given the error of the correction for the cell's size.", "These numbers aren't settled, and are only for information. With the Fermi level at the valence-band top, the formation energy came out at 5.57 eV at a charge of +6.", "At a charge of +5, −3 and −4, where it isn't stable, the last carriers may be the band's own, which only so small a cell holds near the defect. The size correction reaches 2.2 eV in the first supercell, so the energy at a charge of +5 and +4 is less sure. The level (−1/−2) lies inside r²SCAN's own conduction band, and would leave the gap if it moved with that edge to HSE06's. Each charge's spin was chosen at a k-point that splits degenerate levels, and in PBEsol unless another came close there, so a higher one may be the true one. Only its likeliest places were calculated, so a lower one may have been missed. Only the nearest neighbours are listed, so longer bonds may be left out.", "This defect has no settled list of stable charges in HSE06, so the functionals aren't compared on those, or on whether it has donor or acceptor levels. Of the levels that can be compared, (+2/+1) differs most: r²SCAN+rVV10 and HSE06 put it 46% and 54% of the way up their gaps, and differ by 8% of the gap. Levels that aren't settled in HSE06 are left out of this comparison, and the functionals may differ more on those. These results aren't independent: the hybrid starts from r²SCAN+rVV10's structures and spins and tries no other charge, and r²SCAN+rVV10 takes HSE06's band edges. The defect wasn't calculated in DD-RSH-CAM.", "Across a series of dopants between the atoms in this crystal, r²SCAN+rVV10 and HSE06 mostly agree on the trend of the levels that both give as values. Among 18 dopants, 64 pairs of those levels have the same charges and lie at least 5% of the gap apart in some functional, and both put 55 of these pairs in the same order. That leaves out any level that one of them doesn't settle, on which they may agree less. On whether a dopant can turn positive, negative, both or neither anywhere in the gap, they agree for 22 of the 23 whose stable charges both give. DD-RSH-CAM has too few of those levels to be compared.", "The remaining notes are on the crystal's structure and ground state.", "At its size, the gap in r²SCAN+rVV10 is typically 20 to 40% too narrow, by our tests, and can be under half the real one."]}, "run_times": {"this_property": ["Our DFT code, r²SCAN single point, 2 runs (6 atoms): 4 s (98 k-points) and 9 s (432 k-points) on 4 vCPUs (Intel Xeon).", "Our DFT code, r²SCAN single point with band energies, 4 runs (6 atoms): from 7 s (98 k-points, bands at 8 k-points) to 11 s (98 k-points, bands at 79 k-points) on 4 vCPUs (Intel Xeon), summing to 34 s.", "Our DFT code, HSE06 single point with band energies (6 atoms, 243 k-points, bands at 4 k-points): 47 s on 16 vCPUs (Intel Xeon).", "Our DFT code, r²SCAN DFPT Γ-point phonons, permittivity and Born charges with their ground state (6 atoms, 243 k-points, further k-points of its own for the field's response): 12 s on 16 vCPUs (Intel Xeon).", "pydefect, finite-size charge corrections, 65 runs: 2 to 4 s each on 4 vCPUs, summing to 2.6 min.", "Its runs, timed or not, include those on the perfect crystal, and any on an element, but not those behind its hull of competing phases."]}}